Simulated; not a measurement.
{"formula": "UCo5", "space_group": "R-3m", "property": "plasma frequency and Fermi velocity", "method": {"name": "r²SCAN", "program": "The DFT code and BoltzTraP2 26.3.1", "known_error": "In our tests on 28 metals, its plasma frequencies missed the measured ones by 13% in the median and were mostly too high, most of all in the magnets Fe and FeSn, at 1.7 and 2.6 times the measured."}, "notes": ["BoltzTraP2 interpolated the bands from 713 irreducible k-points. The sums over the Fermi surface are at 300 K, without spin–orbit coupling. The plasma frequency is Drude's, unscreened. All electrons are taken to have one mean free path λ, which isn't calculated. Correlations that make electrons heavier are left out.", "In reality an actinide's 5f bands are much changed by spin–orbit coupling and by correlation, which are left out, so these figures are only a rough guide wherever those bands reach the Fermi level.", "These are the figures of the magnetic order that is given, and can change much with that order.", "The remaining notes are on the crystal's structure and ground state.", "r²SCAN puts the magnetic metals Cr, Fe and Co too low in energy beside many of their compounds, so one that has been made can seem unstable, most of all where that element is among its competing phases.", "A partly filled 5f shell has several states in r²SCAN, and a calculation can end in one that is up to 0.1 eV per atom above the lowest, with another gap and another ranking of the magnetic orders. In our tests, r²SCAN's volumes for metals with moments on uranium ran from 4% too small to 7% too large.", "DFT can miss strong correlation in the 5f bands of uranium, so the real states at the Fermi level may be quite different.", "r²SCAN can give a metal moments that are too large, or that the real one lacks, and can choose the wrong order."], "caution": "The crystal's structure or ground state is in some doubt; see the notes after the results.", "structure": {"cell": {"a": 4.747, "c": 36.324}, "sites": [["U", "3a", 0, 0, 0], ["U", "6c", 0, 0, 0.1007], ["Co", "6c", 0, 0, 0.2207], ["Co", "6c", 0, 0, 0.3337], ["Co", "6c", 0, 0, 0.4656], ["Co", "9d", 0.5, 0, 0.5], ["Co", "18h", 0.1647, 0.8353, 0.3902]], "relaxed_in": "r²SCAN", "starting_structure": "a measured one from the Crystallography Open Database"}, "values": {"plasma_frequency_eV": 2.42, "rms_fermi_velocity_1e5_m_per_s": 1.9, "resistivity_times_mean_free_path_1e-16_ohm_m2": 21.2, "lowest_plasma_frequency_eV": 1.88, "highest_plasma_frequency_eV": 2.66, "resistivity_times_mean_free_path_along_best_axis_1e-16_ohm_m2": 17.8, "resistivity_times_mean_free_path_along_worst_axis_1e-16_ohm_m2": 34.2, "spin_polarisation_of_current_percent": 58}, "ground_state": {"method": "r²SCAN", "program": "dft", "energy_above_hull_meV_per_atom": 35, "magnetic_order": "ferrimagnetic"}, "notes_on_the_results": {"notes": ["The plasma frequency is 2.66 eV in the ab plane and 1.88 along c, with a root mean square of 2.42.", "The resistivity times λ is 17.8 × 10⁻¹⁶ Ω m² in the ab plane and 34.2 along c, with a harmonic mean of 21.2.", "The mean plasma frequency is 2.16 eV for the majority spin and 1.11 eV for the minority spin, which add in squares. In these sums the two spins have 0.16 and 0.66 states per eV and atom, with root-mean-square velocities of 3.77 and 0.97 × 10⁵ m/s. With one relaxation time, the current's spin polarisation is 58%, in favour of the majority spin.", "The remaining notes are on the crystal's structure and ground state.", "The crystal's relaxation moved far from the starting structure.", "Learned potentials relaxed some other structures of this formula and put them higher, and DFT didn't calculate them, so one may still be lower.", "The ground state's moments on uranium are the spins alone, without the orbital moments that spin–orbit coupling brings. The real moments on uranium, and their order, may be quite different, and in many such metals they vanish."]}, "run_times": {"this_property": ["r²SCAN single point with band energies, 13 runs (18 atoms, 432 k-points, spin-polarised): from 40 s (bands at 132 k-points) to 2.8 min (bands at 237 k-points) on 16 vCPUs, summing to 19 min.", "BoltzTraP2, band interpolation and Boltzmann transport, 4 runs (18 atoms): from 5 s (25 bands, 264 irreducible k-points) to 11 s (26 bands, 713 irreducible k-points) on 4 vCPUs (AMD EPYC), summing to 32 s.", "Together these used 5.2 vCPU-hours."]}}